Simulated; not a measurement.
{"formula": "ScHf2Zr", "space_group": "Imm2", "property": "optical response and colour of a metal", "method": {"name": "r²SCAN", "program": "dft", "known_error": "In our tests on 21 metals, its reflectance near 633 nm missed the measured one by 4 percentage points in the median, but by 19 to 28 in copper, TiN and AuAl₂, and in an earlier test by 38 in VN."}, "notes": ["The spectrum is that of independent particles, without local fields or spin–orbit coupling. The free electrons' damping isn't calculated, but taken as 0.1 eV. The transitions between bands are smeared by 0.1 eV, and their lifetimes, which would smooth peaks and dips, are left out.", "A reflectance is a flat surface's at normal incidence, and the colour is that of its mirror reflection in daylight. They and ε are means over polarisations. The film is free-standing and has that mean ε, and the sunlight is AM1.5G. The sphere is far smaller than the wavelength, and a value for a range is a mean over photon energy. The dip is the lowest clear local minimum from 390 to 750 nm, and its place is only rough.", "The lowest plasmon is taken as the first energy at which ε₁ rises through zero with an ε₂ under 2, or under 5 if that zero is sharp. The strongest peak of energy loss can lie far higher."], "structure": {"cell": {"a": 3.231, "b": 10.14, "c": 5.607}, "sites": [["Sc", "2a", 0, 0, 0], ["Hf", "4d", 0, 0.2506, 0.3294], ["Zr", "2b", 0, 0.5, 0.9953]], "relaxed_in": "r²SCAN", "starting_structure": "a calculated one from the Alexandria database"}, "values": {"unscreened_plasma_energy_of_free_electrons_eV": 3.12, "least_unscreened_plasma_energy_over_polarisations_eV": 2.57, "polarisation_of_plasmon_and_onset": "along a", "lowest_plasmon_eV": 7.86, "interband_onset_eV": null, "reflectance_percent": {"450 nm": 55, "550 nm": 59, "633 nm": 53, "650 nm": 52}, "permittivity_at_633_nm": {"ε1": 5.8, "ε2": 24}, "dip_in_reflectance": {"wavelength_nm": 740, "reflectance_percent": 52}, "interband_ε2": {"0.5 eV": 54, "0.75 eV": 50, "1 eV": 38, "1.25 eV": 27, "1.5 eV": 23, "2 eV": 24, "3 eV": 18, "5 eV": 6.7}, "colour_CIELAB": {"L*": 80, "a*": -4, "b*": 2, "C*": 4}, "sunlight_absorbed_by_an_opaque_piece_percent": 42, "daylight_through_a_10_nm_film_percent": 18, "width_of_hyperbolic_range_eV": 0.0, "absorption_of_a_small_sphere_in_water_um2_per_um3": {"400 to 700 nm": 12, "700 to 1350 nm": 5.2}, "mean_interband_ε2_from_800_to_2500_nm": 37}, "ground_state": {"method": "r²SCAN", "program": "dft", "energy_above_hull_meV_per_atom": 17, "magnetic_order": "none"}, "notes_on_the_results": {"notes": ["The free electrons' plasma energy is 3.12 eV (3.7 along a, 2.6 along b and 3.0 along c). The plasmon is given for light polarised along a, where the crystal conducts best. That polarisation's ε₁ first rises through zero at 0.75 eV, but with an ε₂ of 34 that is too damped to count as a plasmon. The lowest zero that is sharp, or has little loss, is the plasmon at 7.86 eV. By axis, the lowest plasmons are: 7.86 eV (a zero at 0.75 eV is too damped) along a, none under 8 eV (a zero at 0.15 eV is too damped) along b and 7.88 eV (a zero at 0.77 eV is too damped) along c.", "For light polarised along a, the ε₂ of the transitions between bands is already over 1 at 0.3 eV, the lowest energy that is looked at, so no onset is given. A clear window, in which it stays under 1 just above the plasmon, is looked for only where the plasmon lies under 5 eV.", "At 633 nm, by axis, ε is 9.7 + 18i along a, −2.3 + 31i along b and 10 + 22i along c. Depending on the polarisation, it reflects 47% along a, 62% along b and 50% along c, a contrast of 15 points.", "The absorption of a small sphere of it in water has no strong, clear peak between 0.5 and 5 eV, but rises to 75 μm² per μm³ by 5 eV. The sphere's plasmon needs ε₁ near −3.5 and a small ε₂.", "From 0.50 eV to 1.52 eV, ε₁ is negative for one polarisation and positive for another, and that is the widest of several such stretches. But to count as hyperbolic it has to be larger in size than ε₂ in both, and no such range is 0.05 eV wide. Within that stretch it comes nearest at 0.60 eV, where ε is −10 + 38i along a, 18 + 73i along b and −8.1 + 47i along c."]}, "run_times": {"this_property": ["r²SCAN single point with independent-particle optics (4 atoms, 648 k-points, 324-point k-mesh for the optics, 86 bands, k·p interpolation between the k-points): 52 s on 4 vCPUs (AMD EPYC)."]}}